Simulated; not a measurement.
{"series": "Capture at the levels of Cr_Al in α-Al₂O₃", "what_changes": "the charge", "about": "These values are gathered from the members' own records, and the series may have further members that aren't given here. A pair of members is compared in the methods that have both. The methods disagree on it if two put it in opposite orders, each by more than any stated margin, and it's otherwise too close to tell if one is within that margin. Signs are counted likewise. A percentage is null where the mean size is within the margin. Agreement between methods doesn't show that they're right.", "quantities": [{"quantity": "the level above the valence band, in eV", "methods_and_checks": ["DFT, in supercells of 120 to 224 sites, with the screened hybrid HSE06, r²SCAN with 1/ε∞ of exact exchange (DD-r²SCAN), the middle-range hybrid HISS and plain r²SCAN. Each has its own band edges and its own curves, along the line between the two charges' minima. A small v is a vacancy. HSE06's levels passed their lab check, missing 55 measured ones, mostly in Si, Ge and GaN, by 0.13 eV on average (10% of the gap), while HISS's and r²SCAN's failed it. HSE06's differences within a host missed by 0.14 eV, nearly their own mean size, its only three in oxides were about 0.4 eV too shallow, and no gate oxide or silicon nitride was checked."], "members": [{"member": "(+2/+1)", "DD-r²SCAN": 0.58, "HISS": 0.26, "r²SCAN": 0.02}, {"member": "(+1/0)", "HSE06": 1.49, "DD-r²SCAN": 1.94, "HISS": 1.67, "r²SCAN": 1.1}, {"member": "(0/-1)", "HSE06": 5.94, "DD-r²SCAN": 6.85, "HISS": 6.35, "r²SCAN": 5.5}, {"member": "(-1/-2)", "HSE06": 7.77, "DD-r²SCAN": 8.98, "HISS": 8.55, "r²SCAN": 6.94}]}, {"quantity": "the mean of the two charges' relaxation energies, in eV", "methods_and_checks": ["DFT, in supercells of 120 to 224 sites, with the screened hybrid HSE06, r²SCAN with 1/ε∞ of exact exchange (DD-r²SCAN), the middle-range hybrid HISS and plain r²SCAN. Each has its own band edges and its own curves, along the line between the two charges' minima. A small v is a vacancy. These missed their lab check: 20 in HSE06, mostly in GaN, were too large by 0.17 eV on average (53% of their mean), as an offset and not a factor, though changes within a host were good to 28%."], "members": [{"member": "(+2/+1)", "note": "r²SCAN's rests on an extended curve.", "HSE06": 1.16, "DD-r²SCAN": 1.25, "HISS": 1.32, "r²SCAN": 0.92}, {"member": "(+1/0)", "HSE06": 1.13, "DD-r²SCAN": 1.21, "HISS": 1.21, "r²SCAN": 1.03}, {"member": "(0/-1)", "HSE06": 1.64, "DD-r²SCAN": 1.72, "HISS": 1.73, "r²SCAN": 1.55}, {"member": "(-1/-2)", "note": "HSE06's and r²SCAN's rest on an extended curve.", "HSE06": 1.83, "DD-r²SCAN": 1.84, "HISS": 1.88, "r²SCAN": 1.74}], "agreement": {"margin": 0.03, "all methods": {"on_each_member's_sign": {"agree": 4, "disagree": 0}, "on_each_pair's_order": {"agree": 5}}, "DD-r²SCAN against HSE06": {"on_each_member's_sign": {"agree": 4, "disagree": 0}, "on_each_pair's_order": {"agree": 5, "disagree": 0}, "mean_difference": 0.065, "mean_absolute_difference_as_percent_of_the_mean_size": 4.5, "mean_absolute_difference_in_changes_between_members_as_percent_of_their_mean_size": 9.3}, "HISS against HSE06": {"on_each_member's_sign": {"agree": 4, "disagree": 0}, "on_each_pair's_order": {"agree": 5, "disagree": 0}, "mean_difference": 0.095, "mean_absolute_difference_as_percent_of_the_mean_size": 6.6, "mean_absolute_difference_in_changes_between_members_as_percent_of_their_mean_size": 13.2}, "r²SCAN against HSE06": {"on_each_member's_sign": {"agree": 4, "disagree": 0}, "on_each_pair's_order": {"agree": 5, "disagree": 0}, "mean_difference": -0.13, "mean_absolute_difference_as_percent_of_the_mean_size": 9.0, "mean_absolute_difference_in_changes_between_members_as_percent_of_their_mean_size": 17.8}}}, {"quantity": "the classical barrier to capturing an electron, in eV, where the level is in the gap and the curves give one under 2.5", "methods_and_checks": ["DFT, in supercells of 120 to 224 sites, with the screened hybrid HSE06, r²SCAN with 1/ε∞ of exact exchange (DD-r²SCAN), the middle-range hybrid HISS and plain r²SCAN. Each has its own band edges and its own curves, along the line between the two charges' minima. A small v is a vacancy. These missed their lab check: half of 16 in HSE06 were 0.12 to 2.3 eV where the measured activation energy is under 0.09, so a high one doesn't show that the real capture is slow."], "members": [{"member": "(+2/+1)", "note": "HSE06's is over 2.5."}, {"member": "(+1/0)", "note": "HSE06's is over 2.5."}, {"member": "(0/-1)", "note": "HSE06's, DD-r²SCAN's, HISS's and r²SCAN's rest on an extended curve.", "HSE06": 0.04, "r²SCAN": 0.0}, {"member": "(-1/-2)", "note": "r²SCAN's rests on an extended curve.", "DD-r²SCAN": 0.07}]}, {"quantity": "the classical barrier to capturing a hole, in eV, where the level is in the gap and the curves give one under 2.5", "methods_and_checks": ["DFT, in supercells of 120 to 224 sites, with the screened hybrid HSE06, r²SCAN with 1/ε∞ of exact exchange (DD-r²SCAN), the middle-range hybrid HISS and plain r²SCAN. Each has its own band edges and its own curves, along the line between the two charges' minima. A small v is a vacancy. These missed their lab check: half of 16 in HSE06 were 0.12 to 2.3 eV where the measured activation energy is under 0.09, so a high one doesn't show that the real capture is slow."], "members": [{"member": "(+2/+1)", "DD-r²SCAN": 0.09}, {"member": "(+1/0)", "note": "r²SCAN's rests on an extended curve.", "HSE06": 0.04, "HISS": 0.05, "r²SCAN": 0.0}, {"member": "(0/-1)", "note": "HSE06's is over 2.5."}, {"member": "(-1/-2)", "note": "HSE06's is over 2.5."}]}]}